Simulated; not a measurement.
{"formula": "Y2GeCl2", "space_group": "P-3m1", "property": "spin–orbit splittings at the band edges", "method": {"name": "r²SCAN with spin–orbit coupling", "program": "dft", "known_error": "In our tests on 11 semiconductors with no atom heavier than tellurium, r²SCAN's split-off energies were typically 5% under the measured ones (in Carrier and Wei, arXiv:cond-mat/0403409), while its gaps are usually too narrow, and its spin splittings have had only one test against measurement (Sakano et al., arXiv:1205.3005)."}, "notes": ["The bands, and so the gap, were made self-consistent with spin–orbit coupling, with no atom moved.", "The crystal has an inversion, which with time reversal keeps every level twofold, so no band's spins are split."], "caution": "The crystal's structure or ground state is in some doubt; see the notes after the results.", "values": {"r²SCAN_gap_without_the_coupling_eV": 0.26, "r²SCAN_gap_with_the_coupling_eV": 0.22, "valence_top_at": "Γ", "conduction_bottom_at": "M", "valence_spin_splitting_meV": 0, "valence_spin_splitting_coefficient_α_eV_Å": 0, "conduction_spin_splitting_meV": 0, "conduction_spin_splitting_coefficient_α_eV_Å": 0}, "structure": {"cell": {"a": 4.07, "c": 9.136}, "sites": [["Y", "2d", "1/3", "2/3", 0.1761], ["Ge", "1a", 0, 0, 0], ["Cl", "2d", "1/3", "2/3", 0.6544]], "relaxed_in": "r²SCAN+rVV10", "starting_structure": "a calculated one from the Open Quantum Materials Database"}, "ground_state": {"method": "r²SCAN+rVV10", "program": "dft", "energy_above_hull_meV_per_atom": 0, "magnetic_order": "none"}, "notes_on_the_results": {"notes": ["Without the coupling, neither edge is a threefold level that lies clear of the other bands, so no split-off energy is given.", "The remaining notes are on the crystal's structure and ground state.", "In r²SCAN+rVV10, a gap as narrow as this crystal's is often half the real one, or less."]}, "run_times": {"this_property": ["r²SCAN single point, 2 runs (5 atoms): 4 s (72 k-points) and 6 s (324 k-points) on 4 vCPUs (AMD EPYC).", "r²SCAN single point with band energies, 2 runs (5 atoms, 243 k-points): 6 s (bands at 26 k-points) and 8 s (bands at 111 k-points) on 4 vCPUs (AMD EPYC).", "r²SCAN+SOC single point with band energies (5 atoms, 144 k-points, with a search for the band edges over many further k-points): 6 s on 16 vCPUs (AMD EPYC).", "Together these used 3.2 vCPU-minutes."]}}